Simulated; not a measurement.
{"material": "amorphous SiO₂/largely crystalline HfO₂ with an oxide layer of Sm, at 10.9×10¹⁴ cations/cm²", "family": "thinner and thicker dipole layers between amorphous silica and largely crystalline hafnia", "design": {"dopant": "Sm", "codopant": null, "share": 50, "cations": 12}, "added_cations_1e14_per_cm2": {"Sm": 10.88}, "method": "Learned potentials made this structure. NEP89 quenched the two films, and PET-MAD relaxed them, and then, with every mass set to 25 u, melted the middle of the stack at 5000 K, held it at 3200 K for 4.5 ps, cooled it to 1400 K in 9 ps and then to 100 K, and relaxed it. r²SCAN in our DFT code at 500 eV (PAW, Γ point, dipole correction) then relaxed it for up to 12 steps, towards 0.12 eV/Å. Atoms tagged 0 stayed where the potentials put them, and those tagged 2 moved as one body. The undoped stacks' and crystalline oxides' values were calculated beforehand in our DFT code, with the same PAW files. A threshold shift is the vacuum step of a blank, which is the same stack with a layer of HfO₂, less this stack's. The learned potential is poor for open 4f shells, so it melted Y in place of Sm, and only the DFT relaxation tells the two apart. There Sm is trivalent, with its 4f electrons held in the core, so their levels are left out of the gap. The blank's layer has as many cations as this one. What HSE06 adds to the blank is taken from a blank with eight. No cell was tested for whether bonds still join the silica to the hafnia.", "check_against_measurements": "At this dose the method failed its check. With La, Al and Y, mean shifts from the blank were 0.37 V off, where predicting no shift gives 0.29, though the three came out in the measured order. From the stack with no layer, which wasn't the check's zero, they were 0.20 V off. The measured values were interpolated or scaled from other doses, and the other elements and quantities are unchecked at this one. No measured shift was compared for Sm.", "limits": "There is no silicon channel, gate metal or fixed charge, and the layer was put at the interface by hand. The potentials have no explicit long-range electrostatics. PET-MAD's energies favour large dipoles more than r²SCAN's do, so it probably exaggerates differences between layers. The slab's free faces can set its gap. The melt's height is fixed by an assumed volume for each oxide, which the added thickness mostly repeats.", "note": "This is one small glass. Its step scatters from glass to glass by 0.6 to 1.2 V, depending on the layer, so only the mean of many is a prediction. A state's shares are as our DFT code divides it among the atoms, and another division would give other shares.", "caution": "Some of these results are doubtful; see the notes after them.", "zero_of_the_shifts": "The blank only adds HfO₂ to HfO₂, which should shift nothing, yet its vacuum step lies 0.41 ± 0.05 V from that of the stack with no layer, for an unknown cause. So the zero of these shifts is unsure by about that much, and those from the blank were mostly more negative than the measured ones.", "threshold_shift_of_all_cells_V": {"mean": -0.687, "standard_error": 0.083, "cells": 125, "mean_from_the_stack_with_no_layer": -0.275}, "r2SCAN": {"vacuum_step_hafnia_less_silica_eV": -1.901, "slab_gap_eV": 3.58, "highest_filled_state_shares": {"O": 0.95, "Si": 0.01, "Hf": 0.0, "Sm": 0.04}, "lowest_empty_state_shares": {"O": 0.39, "Si": 0.0, "Hf": 0.61, "Sm": 0.0}, "threshold_shift_V": 0.649, "largest_force_left_eV_per_angstrom": 0.793, "dopants": {"Sm": {"effective_coordination_number": 5.09, "oxygen_bond_angstrom": 2.307, "share_of_its_oxygens_on_Si": 0.42, "share_of_its_oxygens_on_Hf": 0.47}}, "Si_O_Si_bridges": 40, "oxygens_on_one_Si": 16, "O_O_bonds": 0}, "structure_from_the_learned_potentials": {"cell_angstrom": [10.5, 10.5, 31.0], "elements": "O O O O Si O O Si Si Si O O Si O O O O Si Si O O O O O Si Si O Si O O O O O Si Si Si O Si Si Si Si O O O O O O Si O O O O O O O O O O Si Si Si O O Si O O Si O O O Si O O O Hf O O Hf O O O Hf O O Hf O Hf Hf O O O O Hf Hf Hf O O O Hf Hf O O O O O O O Hf Hf Hf Hf O O Hf Hf O O O O Hf O O Hf Hf O Hf O Hf O O O Hf O O O O O O Hf O O O O O O O O Sm Sm Sm O O Sm O O O Sm O O Sm O Sm O O O O Sm Sm O O Sm O Sm Sm", "tags": "010010111110011101101110100110101000000001110010011010100001000001101110212112121222212221121112211222222211111112221111121121121212121222221211111111111111111111111111111111", "positions_angstrom": [[6.782, 2.084, 7.551], [9.32, 8.403, 10.68], [2.41, 1.189, 8.348], [6.141, 0.869, 5.311], [2.923, 1.092, 16.302], [6.708, 7.78, 6.58], [6.341, 9.072, 16.905], [6.358, 1.546, 11.49], [10.237, 5.059, 9.88], [5.942, 7.579, 16.395], [4.077, 10.422, 10.354], [4.824, 8.987, 5.432], [7.979, 6.825, 6.998], [5.432, 2.729, 12.074], [4.687, 6.339, 9.643], [9.888, 3.53, 10.409], [10.348, 5.186, 8.233], [2.615, 0.378, 9.768], [8.394, 7.314, 9.925], [9.706, 1.882, 7.954], [1.932, 1.248, 10.888], [10.202, 7.18, 12.801], [0.963, 5.746, 10.665], [5.014, 4.557, 7.748], [4.529, 9.765, 11.773], [10.426, 5.354, 6.618], [1.465, 5.712, 6.166], [9.45, 2.239, 11.254], [2.045, 9.33, 9.463], [2.702, 5.34, 8.444], [8.841, 5.811, 10.263], [10.083, 3.88, 6.061], [10.248, 2.098, 12.653], [9.359, 0.531, 8.788], [7.016, 2.098, 5.938], [4.957, 0.007, 6.04], [5.346, 5.989, 5.49], [6.513, 0.741, 8.408], [1.21, 9.049, 8.072], [5.143, 7.518, 6.099], [9.977, 2.309, 6.407], [6.887, 7.45, 10.515], [3.405, 9.895, 12.94], [9.733, 6.514, 16.078], [9.336, 6.486, 6.122], [7.905, 10.429, 8.427], [4.66, 8.112, 11.611], [2.366, 6.455, 7.317], [0.948, 1.643, 6.072], [5.91, 0.085, 12.132], [6.263, 1.338, 9.891], [7.331, 5.355, 7.187], [0.577, 9.429, 12.316], [8.602, 1.874, 5.598], [4.056, 3.892, 10.299], [1.222, 7.476, 7.862], [6.362, 3.542, 5.538], [3.753, 7.246, 6.963], [2.174, 0.802, 6.752], [5.479, 6.831, 10.958], [5.979, 4.816, 6.468], [10.334, 9.829, 8.347], [5.356, 10.391, 7.637], [4.13, 4.898, 9.065], [1.809, 9.721, 6.724], [3.426, 4.202, 12.985], [4.55, 4.085, 11.87], [3.577, 0.885, 5.932], [9.517, 0.91, 10.336], [6.949, 7.379, 15.131], [9.63, 8.623, 12.297], [8.545, 7.534, 8.318], [7.614, 5.617, 23.862], [7.823, 3.104, 16.189], [2.362, 6.736, 24.159], [6.295, 1.488, 17.546], [8.949, 4.623, 18.344], [9.364, 1.485, 24.16], [3.521, 9.211, 19.143], [7.612, 8.143, 23.67], [2.428, 6.994, 13.69], [4.112, 4.153, 25.259], [4.104, 2.896, 23.676], [5.863, 8.109, 25.622], [2.362, 1.488, 24.16], [6.314, 6.452, 17.511], [5.864, 6.735, 24.154], [4.112, 9.402, 25.257], [2.365, 5.302, 25.689], [9.357, 1.9, 21.953], [9.249, 1.193, 18.137], [0.609, 8.143, 23.673], [7.429, 8.135, 21.461], [0.847, 2.918, 21.62], [4.125, 2.29, 21.411], [5.866, 5.301, 25.682], [0.61, 2.894, 23.678], [1.844, 5.425, 15.962], [2.19, 0.131, 19.585], [5.864, 1.485, 24.159], [9.363, 2.858, 25.63], [2.36, 8.11, 25.628], [5.862, 0.049, 25.685], [2.364, 0.051, 25.686], [4.112, 0.37, 23.866], [7.612, 2.893, 23.674], [5.368, 3.949, 21.244], [9.312, 5.654, 20.052], [7.864, 2.779, 18.15], [7.382, 2.904, 21.602], [3.936, 5.386, 21.611], [1.989, 9.416, 21.283], [5.892, 1.569, 22.084], [0.612, 9.398, 25.257], [7.613, 9.398, 25.255], [9.364, 0.048, 25.687], [1.284, 8.611, 16.415], [9.09, 9.466, 21.179], [5.769, 6.869, 22.045], [5.718, 2.506, 15.903], [9.338, 6.977, 21.944], [7.613, 0.368, 23.868], [0.32, 8.304, 21.173], [6.201, 5.583, 19.36], [9.362, 8.106, 25.625], [9.478, 0.691, 20.076], [2.536, 6.776, 22.015], [7.614, 4.151, 25.255], [3.951, 1.258, 19.766], [9.362, 5.3, 25.684], [6.192, 3.913, 18.404], [0.613, 4.15, 25.262], [2.396, 1.521, 22.106], [5.862, 2.861, 25.627], [9.099, 4.428, 14.281], [0.613, 0.367, 23.867], [0.615, 5.615, 23.868], [2.362, 2.86, 25.632], [9.365, 6.734, 24.155], [4.104, 8.145, 23.672], [0.32, 7.012, 19.622], [4.112, 5.619, 23.867], [7.651, 4.64, 20.721], [4.372, 6.285, 19.908], [5.688, 4.417, 15.307], [0.308, 9.739, 19.242], [4.398, 7.377, 15.874], [1.503, 0.784, 12.881], [2.95, 8.817, 15.044], [5.368, 10.261, 18.484], [2.7, 3.887, 21.235], [4.037, 10.416, 16.382], [0.132, 10.474, 16.827], [9.184, 0.395, 15.287], [7.876, 2.105, 11.876], [7.676, 1.767, 20.005], [4.018, 8.416, 21.183], [1.982, 0.994, 17.652], [6.557, 1.343, 14.548], [7.395, 9.738, 14.847], [1.833, 0.617, 15.139], [0.88, 6.756, 17.363], [8.416, 9.265, 13.061], [10.431, 4.496, 21.104], [7.679, 7.015, 19.828], [3.656, 2.492, 15.962], [3.712, 5.336, 14.866], [0.269, 5.759, 14.343], [5.453, 5.511, 11.933], [6.043, 9.259, 20.584], [1.725, 7.468, 11.72], [0.725, 1.679, 20.079], [7.841, 5.361, 15.872], [8.593, 2.305, 14.248]]}, "structure_after_r2SCAN": {"cell_angstrom": [10.5, 10.5, 31.0], "elements": "O O O O Si O O Si Si Si O O Si O O O O Si Si O O O O O Si Si O Si O O O O O Si Si Si O Si Si Si Si O O O O O O Si O O O O O O O O O O Si Si Si O O Si O O Si O O O Si O O O Hf O O Hf O O O Hf O O Hf O Hf Hf O O O O Hf Hf Hf O O O Hf Hf O O O O O O O Hf Hf Hf Hf O O Hf Hf O O O O Hf O O Hf Hf O Hf O Hf O O O Hf O O O O O O Hf O O O O O O O O Sm Sm Sm O O Sm O O O Sm O O Sm O Sm O O O O Sm Sm O O Sm O Sm Sm", "tags": "010010111110011101101110100110101000000001110010011010100001000001101110212112121222212221121112211222222211111112221111121121121212121222221211111111111111111111111111111111", "positions_angstrom": [[6.782, 2.084, 7.551], [9.337, 8.401, 10.669], [2.41, 1.189, 8.348], [6.141, 0.869, 5.311], [2.988, 1.132, 16.426], [6.708, 7.78, 6.58], [6.358, 8.956, 17.039], [6.364, 1.544, 11.465], [10.218, 5.032, 9.86], [5.983, 7.474, 16.512], [4.131, 10.372, 10.296], [4.824, 8.987, 5.432], [7.979, 6.825, 6.998], [5.462, 2.732, 12.05], [4.674, 6.339, 9.65], [9.798, 3.506, 10.31], [10.348, 5.186, 8.233], [2.665, 0.364, 9.746], [8.401, 7.312, 9.926], [9.706, 1.882, 7.954], [2.011, 1.216, 10.883], [10.226, 7.205, 12.8], [0.97, 5.648, 10.642], [5.014, 4.557, 7.748], [4.561, 9.763, 11.738], [10.426, 5.354, 6.618], [1.465, 5.712, 6.166], [9.426, 2.246, 11.214], [2.065, 9.327, 9.451], [2.702, 5.34, 8.444], [8.845, 5.813, 10.262], [10.083, 3.88, 6.061], [10.24, 2.261, 12.606], [9.359, 0.531, 8.788], [7.016, 2.098, 5.938], [4.957, 0.007, 6.04], [5.346, 5.989, 5.49], [6.513, 0.741, 8.408], [1.21, 9.049, 8.072], [5.143, 7.518, 6.099], [9.977, 2.309, 6.407], [6.894, 7.418, 10.519], [3.445, 9.941, 12.89], [9.854, 6.617, 16.426], [9.336, 6.486, 6.122], [7.905, 10.429, 8.427], [4.693, 8.113, 11.62], [2.366, 6.455, 7.317], [0.948, 1.643, 6.072], [5.934, 0.088, 12.12], [6.252, 1.336, 9.877], [7.331, 5.355, 7.187], [0.561, 9.467, 12.322], [8.602, 1.874, 5.598], [4.061, 3.872, 10.278], [1.222, 7.476, 7.862], [6.362, 3.542, 5.538], [3.753, 7.246, 6.963], [2.174, 0.802, 6.752], [5.479, 6.82, 10.959], [5.979, 4.816, 6.468], [10.334, 9.829, 8.347], [5.356, 10.391, 7.637], [4.13, 4.898, 9.065], [1.809, 9.721, 6.724], [3.416, 4.086, 12.966], [4.536, 4.051, 11.848], [3.577, 0.885, 5.932], [9.547, 0.894, 10.339], [7.053, 7.256, 15.321], [9.634, 8.63, 12.292], [8.545, 7.534, 8.318], [7.468, 5.27, 24.011], [7.857, 2.947, 16.403], [2.216, 6.389, 24.308], [6.34, 1.338, 17.642], [8.869, 4.499, 18.381], [9.218, 1.137, 24.309], [3.403, 8.935, 19.125], [7.466, 7.796, 23.819], [2.511, 6.962, 13.688], [3.966, 3.805, 25.408], [3.958, 2.548, 23.825], [5.717, 7.761, 25.771], [2.216, 1.14, 24.309], [6.181, 6.371, 17.706], [5.718, 6.387, 24.303], [3.966, 9.054, 25.406], [2.219, 4.955, 25.838], [9.214, 1.512, 22.076], [9.242, 1.1, 18.29], [0.464, 7.795, 23.822], [7.389, 7.793, 21.627], [0.7, 2.552, 21.761], [3.975, 2.026, 21.6], [5.72, 4.953, 25.831], [0.465, 2.546, 23.826], [1.979, 5.516, 16.174], [2.088, -0.126, 19.554], [5.718, 1.138, 24.308], [9.218, 2.51, 25.779], [2.214, 7.762, 25.777], [5.717, -0.298, 25.834], [2.218, -0.296, 25.835], [3.966, 0.023, 24.015], [7.466, 2.545, 23.823], [5.214, 3.687, 21.39], [9.219, 5.354, 20.122], [7.809, 2.584, 18.352], [7.313, 2.442, 21.68], [3.817, 5.103, 21.736], [1.794, 9.127, 21.257], [5.738, 1.258, 22.23], [0.467, 9.051, 25.406], [7.468, 9.05, 25.404], [9.218, -0.3, 25.836], [1.29, 8.578, 16.243], [9.142, 9.01, 21.243], [5.637, 6.541, 22.195], [5.743, 2.49, 16.061], [9.206, 6.56, 22.135], [7.468, 0.021, 24.017], [0.352, 7.805, 21.506], [6.038, 5.305, 19.392], [9.216, 7.759, 25.774], [9.407, 0.272, 20.1], [2.312, 6.506, 22.166], [7.469, 3.804, 25.404], [3.827, 0.95, 19.985], [9.216, 4.953, 25.833], [6.025, 3.727, 18.319], [0.468, 3.802, 25.41], [2.266, 1.204, 22.278], [5.716, 2.513, 25.776], [9.283, 4.439, 14.577], [0.468, 0.019, 24.016], [0.469, 5.268, 24.017], [2.216, 2.512, 25.781], [9.219, 6.386, 24.304], [3.958, 7.798, 23.821], [0.248, 6.669, 19.867], [3.966, 5.272, 24.016], [7.545, 4.038, 20.529], [4.203, 6.0, 20.03], [5.827, 4.344, 15.364], [0.262, 9.53, 18.985], [4.491, 7.342, 15.882], [1.478, 0.886, 12.935], [3.059, 8.827, 14.996], [5.421, 10.144, 18.666], [2.536, 3.604, 21.45], [4.12, 10.474, 16.474], [0.15, 10.471, 16.757], [9.145, 0.399, 15.216], [7.873, 2.079, 11.846], [7.516, 1.234, 20.111], [3.927, 8.179, 21.271], [2.053, 0.944, 17.776], [6.472, 1.364, 14.618], [7.32, 9.718, 14.859], [1.92, 0.722, 15.235], [1.092, 6.891, 17.654], [8.373, 9.236, 13.013], [10.229, 4.049, 21.125], [7.544, 6.606, 20.049], [3.668, 2.573, 16.158], [3.782, 5.235, 14.915], [0.355, 5.967, 14.566], [5.406, 5.497, 11.934], [6.04, 8.954, 20.77], [1.757, 7.436, 11.656], [0.622, 1.262, 20.261], [7.995, 5.275, 16.211], [8.555, 2.387, 14.274]]}, "notes_on_the_results": {"known_limit": "Where our DFT code holds a lanthanide's 4f shell in the core, it uses pslibrary's PAW files with an added f projector. That projector was set by agreement with VASP, so a repeat in VASP isn't wholly independent. "}, "run_times": ["melt and quench of 2 cells with the learned potential PET-MAD, 64 runs (174 atoms): 2,109 to 6,602 s each on 4 vCPUs (AMD EPYC, Intel Xeon).", "r²SCAN relaxation in our DFT code, 126 runs (174 atoms): 210 to 1,578 s each on 16 vCPUs (AMD EPYC, Intel Xeon).", "HSE06 single point in our DFT code, 4 runs (174 atoms): 785 to 1,140 s each on 16 vCPUs (AMD EPYC, Intel Xeon)."]}